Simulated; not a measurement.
{"formula": "Zr2Co2Ge", "space_group": "C2/c", "property": "Bader charges", "method": {"name": "r²SCAN, with Bader's analysis of the density", "program": "our DFT code", "known_error": "In our tests on over 100 crystals, our DFT code's and VASP's mean charges of an element differed by 0.01 e in the median, and by about 0.3 e at most, in perchlorates, where our DFT code's match a calculation with all the electrons."}, "notes": ["A Bader charge is not an oxidation state: in a salt it's usually smaller, and in an alloy it also counts how the atoms share the space.", "Our own script averages the atoms' charges, and gives any maximum of the density on a bond between two like atoms of a non-metal or metalloid to those atoms.", "Electrons between the atoms, as in an electride, count as an atom's unless the density has a maximum there.", "The remaining notes are on the crystal's structure and ground state.", "r²SCAN puts the magnetic metals Cr, Fe and Co too low in energy beside many of their compounds, so one that has been made can seem unstable, most of all where that element is among its competing phases."], "caution": "The crystal's structure or ground state is in some doubt; see the notes after the results.", "structure": {"cell": {"a": 8.863, "b": 5.049, "c": 7.26, "beta": 103.75}, "sites": [["Zr", "8f", 0.1452, 0.1482, 0.1466], ["Co", "8f", 0.1419, 0.3594, 0.5034], ["Ge", "4e", 0, 0.6567, 0.25]], "relaxed_in": "r²SCAN", "starting_structure": "a calculated one from the Alexandria database"}, "values": {"mean_charges_e": {"Zr": 1.45, "Co": -1.03, "Ge": -0.85}, "mean_basin_volumes_Å3": {"Zr": 14.4, "Co": 15.7, "Ge": 18.6}}, "ground_state": {"method": "r²SCAN", "program": "our DFT code", "energy_above_hull_meV_per_atom": 111, "magnetic_order": "antiferromagnetic"}, "notes_on_the_results": {"notes": ["The remaining notes are on the crystal's structure and ground state.", "DFT often gives a metal weak moments that the real one lacks, so this one's may not be real."]}, "run_times": {"this_property": ["Our DFT code, r²SCAN single point with Bader charges (20 atoms, 288 k-points, spin-polarised): 2.9 min on 16 vCPUs (AMD EPYC)."]}}